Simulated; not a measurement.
{"formula": "La4Ir6O19", "space_group": "I23", "property": "band gap", "method": {"name": "HSE06, without phonons or spin–orbit coupling", "program": "The DFT code (and the DFT code for the ground state's spin–orbit coupling)", "known_error": "In our one test on a magnet of a 4d or 5d metal HSE06's gap was about 2 eV wider than the measured one, and in 44 magnetic insulators of 3d metals it missed by 0.7 eV on average."}, "notes": ["HSE06's band edges were sought on its k-mesh, at points where the ground state's bands lie at or near their edges, and where its own levels pointed to a narrower gap. So a place that symmetry doesn't fix is usually taken from those bands, and is only rough.", "HSE06 with spin–orbit coupling isn't set up here for magnets.", "Spin–orbit coupling, which is left out, may change this gap.", "An atomic sphere holds only a third to three quarters of a 4d or 5d ion's spin.", "Coordinates of k are in the reciprocal axes of the conventional cell.", "The remaining notes are on the crystal's structure and ground state.", "The ground state's two gaps alone don't show whether spin–orbit coupling has inverted the bands.", "The magnetic orders were compared without spin–orbit coupling, which is strong on Ir, and can change which is lowest.", "r²SCAN can choose the wrong magnetic order, or give one to a crystal that really has none."], "caution": "Some of these results are doubtful; see the notes after them.", "structure": {"cell": {"a": 9.064}, "sites": [["La", "8c", 0.158, 0.158, 0.158], ["Ir", "12e", 0.1483, 0.5, 0], ["O", "2a", 0, 0, 0], ["O", "12d", 0.3313, 0, 0], ["O", "24f", 0.0214, 0.2849, 0.6651]], "relaxed_in": "r²SCAN", "starting_structure": "a calculated one from the Alexandria database"}, "values": {"band_gap_eV": 0.74, "gap_type": "direct", "valence_top_at": "near k = (0.44, 0.04, 0)", "conduction_bottom_at": "near k = (0.44, 0.04, 0)", "least_direct_gap_eV": 0.74, "band_gap_with_spin_orbit_eV": null, "sizes_of_the_largest_moments_within_atomic_spheres_μB": {"Ir": 0.71, "O": 0.13}}, "ground_state": {"method": "r²SCAN", "program": "The DFT code, and the DFT code for spin–orbit coupling, in r²SCAN's locally collinear form", "energy_above_hull_meV_per_atom": 19, "band_gap_eV": 0.15, "band_gap_with_spin_orbit_eV": 0.07, "magnetic_order": "ferrimagnetic"}, "notes_on_the_results": {"notes": ["Both edges belong to the minority spin.", "HSE06 can hold up moments and open a false gap in a compound of a 4d or 5d metal that is really a metal, as many ruthenates and molybdates are.", "The remaining notes are on the crystal's structure and ground state.", "Against the structure on which the magnetic orders were first compared, the lowest one's relaxation shifts atoms by up to 0.08 Å.", "The two runs' gaps are 0.07 eV with the coupling and 0.16 eV without it. The gap with the coupling is given as it stands, so its difference from the ground state's own gap includes the change of PAW data.", "With spin–orbit coupling, Ir's spin density can point many ways within each atom, and r²SCAN has no unique form for that. The run with it takes the locally collinear form, which follows the spin's direction at each point. The gap and Ir's spin can depend strongly on that choice, and on the code. The projected form, which is the DFT code's default and takes only the spin along one axis, tends to give narrower gaps, and the multicollinear form wider ones. None is known to be the most accurate."]}, "run_times": {"this_property": ["HSE06 single point with band energies, 3 runs (29 atoms, 3×3×3 k-mesh, spin-polarised): from 3.7 min (bands at 9 k-points) to 4.4 min (bands at 14 k-points) on 16 vCPUs (AMD EPYC), summing to 12 min.", "PBEsol+U single point, 6 runs (29 atoms, 2×2×2 k-mesh, spin-polarised): 10 to 29 s each on 4 vCPUs, summing to 1.8 min.", "PBEsol+U search for the lowest filling of the orbitals (29 atoms, 2×2×2 k-mesh, spin-polarised, light settings): 5.3 min on 4 vCPUs (Intel Xeon 6975P-C).", "HSE06 single point with band energies (29 atoms, 3×3×3 k-mesh, bands at 9 k-points, spin-polarised): 12 min on 16 vCPUs (AMD EPYC).", "Together these used 7.0 vCPU-hours."]}}